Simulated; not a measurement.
{"formula": "CdSnP2", "space_group": "I-42d", "property": "Raman spectrum", "method": {"name": "harmonic modes at Γ, from force constants by displacements in r²SCAN+rVV10, and Born charges and Raman tensors by perturbation theory in r²SCAN, with Placzek's formula for a powder's areas at 532 nm and 300 K, off resonance", "program": "The DFT code, with our own scripts for the modes, their symmetries and their areas", "known_error": "In our tests on 40 insulators, half of 110 measured Raman lines were met within 1.4%, and nine in ten within 7%; the line of largest area was the one that is measured strongest in 8 of 10 crystals (whose spectra we took from memory), and no efficiency was set against a measured one."}, "notes": ["Strongest means of largest area. Widths aren't calculated, and a narrow line may stand taller.", "Stability away from Γ wasn't calculated.", "The values leave out spin–orbit coupling."], "caution": "Some of these results are doubtful; see the notes after them.", "values": {"lines_allowed_by_symmetry": 13, "strongest_line_cm-1": 299, "strongest_line_percent_of_area": 64, "strongest_line_efficiency_1e-9_per_cm_per_sr": 7500, "total_efficiency_1e-9_per_cm_per_sr": 12000, "lines": [{"frequency_cm-1": 57, "symmetry": "E", "area_percent_of_strongest": 4, "kinetic_energy_and_motion": "Cd 71%, Sn 16%"}, {"frequency_cm-1": 76, "symmetry": "B1", "area_percent_of_strongest": 3, "kinetic_energy_and_motion": "Cd 70%, Sn 22%"}, {"frequency_cm-1": 94, "symmetry": "E", "area_percent_of_strongest": 11, "kinetic_energy_and_motion": "Sn 61%, Cd 27%"}, {"frequency_cm-1": 277, "symmetry": "B2", "area_percent_of_strongest": "<1", "kinetic_energy_and_motion": "P 82%; stretches Cd–P"}, {"frequency_cm-1": 280, "symmetry": "E", "area_percent_of_strongest": 3, "kinetic_energy_and_motion": "P 85%; stretches Cd–P"}, {"frequency_cm-1": 299, "symmetry": "A1", "area_percent_of_strongest": 100, "kinetic_energy_and_motion": "P 100%; stretches Cd–P and Sn–P"}, {"frequency_cm-1": 311, "symmetry": "E", "area_percent_of_strongest": 4, "kinetic_energy_and_motion": "P 79%, Sn 18%; stretches Sn–P and Cd–P"}, {"frequency_cm-1": 338, "symmetry": "E", "area_percent_of_strongest": 15, "kinetic_energy_and_motion": "P 86%; stretches Sn–P"}, {"frequency_cm-1": 339, "symmetry": "B1", "area_percent_of_strongest": 3, "kinetic_energy_and_motion": "P 90%; stretches Sn–P and Cd–P"}, {"frequency_cm-1": 350, "symmetry": "B2", "area_percent_of_strongest": 8, "kinetic_energy_and_motion": "P 88%; stretches Sn–P"}], "other_lines_cm-1": [74, 147, 174], "optical_modes_by_where_symmetry_allows_them": {"Raman": "A1 + 3B1", "Raman and infrared": "3B2 + 6E", "neither Raman nor infrared": "2A2"}, "mean_electronic_permittivity": 10.62}, "measured": ["Measured: electronic permittivity 10 (chalcopyrite).", "Measured: electronic permittivity 10 (chalcopyrite, 300 K, unpolarized, infrared)."], "structure": {"cell": {"a": 5.911, "c": 11.551}, "sites": [["Cd", "4a", 0, 0, 0], ["Sn", "4b", 0, 0, 0.5], ["P", "8d", 0.2571, 0.25, 0.125]], "relaxed_in": "r²SCAN+rVV10", "starting_structure": "a calculated one from the Materials Project"}, "ground_state": {"method": "r²SCAN+rVV10", "program": "dft", "energy_above_hull_meV_per_atom": 0, "magnetic_order": "none"}, "notes_on_the_results": {"notes": ["Of the 13 lines, 10 are described in full. What is described has about 97% of the area, and takes in the 8 strongest.", "With a least direct gap of only 0.81 eV in r²SCAN+rVV10, the Raman strengths are rough, and in our test a gap of 1.2 eV gave ZnO the wrong strongest line. They grow fast as a gap narrows, so any error in the gap shows in them, and a laser of 2.33 eV that is near the real gap, or above it, gives other strengths, by resonance.", "Polar modes are given at their transverse frequencies, with only the Raman area that is scattered near those. Their longitudinal and oblique waves scatter at other frequencies, up to 360 cm⁻¹, and are left out of the lines, the total and the shares.", "The remaining notes are on the crystal's structure and ground state.", "At its size, the gap in r²SCAN+rVV10 is typically 20 to 40% too narrow, by our tests, and can be under half the real one."]}, "run_times": {"this_property": ["r²SCAN+rVV10 finite-difference Γ-point phonons with their ground state (8 atoms, 147 k-points): 1.7 min on 16 vCPUs (AMD EPYC).", "r²SCAN DFPT permittivity and Born charges with their ground state, 2 runs (8 atoms): 2.6 min (147 k-points, 256-point k-mesh for the field's response in a reduced basis) and 11 min (432 k-points, 1,512-point k-mesh for the field's response in a reduced basis) on 16 vCPUs (Intel Xeon).", "r²SCAN DFPT Raman tensors and χ⁽²⁾ with their ground state (8 atoms, 4×4×4 k-mesh, 2,016-point k-mesh for the field's response in a reduced basis): 2.6 h on 16 vCPUs (AMD EPYC).", "Together these used 45 vCPU-hours."]}}